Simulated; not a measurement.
{"series": "Quadrupole couplings: single H atoms in oxygen vacancies in amorphous In–Ga oxide (In:Ga = 2:1)", "what_changes": "the site", "about": "These values are gathered from the members' own records, and the series may have further members that aren't given here. A pair of members is compared in the methods that have both. The methods disagree on it if two put it in opposite orders, each by more than any stated margin, and it's otherwise too close to tell if one is within that margin. Signs are counted likewise. A percentage is null where the mean size is within the margin. Agreement between methods doesn't show that they're right.", "quantities": [{"quantity": "the size of ⁷¹Ga's C_Q at the nearest metal to an H on metal at charge +1, in MHz", "methods_and_checks": ["Plane-wave PAW DFT in VASP 6.6.1, with the potentials In_d, Ga_d_GW, Zn, O and H, at 450 eV, in a periodic amorphous cell of about 72 metal atoms, made self-consistent at the one k-point (¼, ¼, ¼). Each run begins with a rough one in PBEsol, which in a charged cell gives a BRMIX warning, as it starts from neutral atoms. Every run is a single point at a structure that r²SCAN relaxed in our DFT code, in a cell that a learned potential had quenched. A defect's structure is a minimum from a search about one site. It needn't be the lowest there, nor its charge the stable one. The cell has one defect for about 100 O, and a uniform background cancels any charge. Its O are matched to the perfect film's by the least movement, which also names any vacant site, and a distance from the defect is from the nearest of that site and its H. r²SCAN and LAK are meta-GGAs, and HSE06 is a screened hybrid. A quadrupole coupling, as NMR sees it, is C_Q = eQV_zz/h, where V_zz is the largest principal value in size of the electric field gradient at the nucleus, with the atoms at rest and no spin. η is that tensor's asymmetry, from 0 to 1, and near 1 the sign of C_Q means little. Q is 2.85783 for ²H, −25.58 for ¹⁷O, 772 for ¹¹⁵In, 107 for ⁷¹Ga and 122 for ⁶⁷Zn, in mb (Pyykkö, Mol. Phys. 116, 1328, 2018), the last good to 8%. The cores are frozen, so their polarisation is left out. The atoms described are any H, any hydroxyl's O, the nearest metal to any H on metal and, where electrons are trapped, the nearby metal or pair of metals whose spheres gain most s electrons in r²SCAN. Beside an H, those must also match the metals that hold the electrons in our DFT code. If that leaves no O or no metal, the most changed one is added, which is that within 4 Å whose 1s level the defect moves most, up or down. In, Ga and Zn count as bonded to O within 2.65, 2.35 and 2.5 Å, and to H within 2.45, 2.2 and 2.25, and H to O within 1.3. Against PySCF's r²SCAN with all electrons in 11 small molecules, the gradients at In, Ga and Zn were on average 10 to 12% too small with the usual potentials, and 2 to 4% with semicore ones, which free the next s and p shells. With either they were about 4% too small at O, and 3% too large at H. In four cells of amorphous InGaZnO₄, semicore potentials raised In's by 10%, Ga's by 9% and Zn's by 4%. No value here is corrected for that. In five defects' cells with the usual potentials, a cutoff of 600 eV or four k-points moved an element's in r²SCAN by under 1% on average. No larger cell was tried, and no second code has repeated a film. Against seven measured couplings of Zn, Ga and O in crystalline oxides and hydroxides, r²SCAN's median miss was 20%, which misses our bar of 15%, LAK's 20% and HSE06's 18%. r²SCAN's were 20 to 26% too small at three Ga, 43% at the one Zn, and up to 17% too large at three O. With semicore potentials, which we tried afterwards, its median miss was 18%. We found none at In or H, or in a film."], "members": [{"member": "cell 1, site 125, Ga 62 (4 O and 1 H)", "r²SCAN": 13.4, "LAK": 13.7, "HSE06": 13.8}, {"member": "cell 3, site 124, Ga 49 (5 O and 1 H)", "r²SCAN": 7.0, "LAK": 7.0, "HSE06": 7.4}, {"member": "cell 3, site 81, Ga 58 (3 O and 1 H)", "note": "Its form leaves a lasting rearrangement of the film.", "r²SCAN": 24.2, "LAK": 23.9, "HSE06": 24.7}, {"member": "cell 4, site 80, Ga 65 (3 O and 1 H)", "r²SCAN": 22.4, "LAK": 22.6, "HSE06": 23.7}, {"member": "cell 4, site 85, Ga 50 (4 O and 1 H)", "r²SCAN": 10.0, "LAK": 10.1, "HSE06": 10.4}, {"member": "cell 4, site 86, Ga 66 (4 O and 1 H)", "note": "Its form relaxes to another structure in HSE06.", "r²SCAN": 18.7, "LAK": 18.9, "HSE06": 19.1}, {"member": "cell 5, site 160, Ga 51 (4 O and 1 H)", "r²SCAN": 11.7, "LAK": 11.8, "HSE06": 12.1}, {"member": "cell 5, site 170, Ga 68 (4 O and 1 H)", "note": "Its form leaves a lasting rearrangement of the film.", "r²SCAN": 9.7, "LAK": 9.8, "HSE06": 10.0}, {"member": "cell 6, site 120, Ga 71 (4 O and 1 H)", "note": "Its form leaves a lasting rearrangement of the film.", "LAK": 10.9, "HSE06": 11.5}, {"r²SCAN": 9.2, "LAK": 9.3, "HSE06": 9.8}, {"member": "cell 7, site 147, Ga 48 (3 O and 1 H)", "r²SCAN": 23.9, "LAK": 24.1, "HSE06": 24.6}, {"member": "cell 7, site 164, Ga 62 (3 O and 1 H)", "r²SCAN": 24.6, "LAK": 24.6, "HSE06": 25.2}, {"member": "cell 8, site 142, Ga 67 (3 O and 1 H)", "r²SCAN": 15.0, "LAK": 15.0, "HSE06": 15.7}, {"member": "cell 8, site 99, Ga 62 (3 O and 1 H)", "note": "Its form leaves a lasting rearrangement of the film.", "r²SCAN": 18.8, "LAK": 18.8, "HSE06": 19.3}]}, {"quantity": "the size of ²H's C_Q at an H on metal at charge +1, in MHz", "methods_and_checks": ["Plane-wave PAW DFT in VASP 6.6.1, with the potentials In_d, Ga_d_GW, Zn, O and H, at 450 eV, in a periodic amorphous cell of about 72 metal atoms, made self-consistent at the one k-point (¼, ¼, ¼). Each run begins with a rough one in PBEsol, which in a charged cell gives a BRMIX warning, as it starts from neutral atoms. Every run is a single point at a structure that r²SCAN relaxed in our DFT code, in a cell that a learned potential had quenched. A defect's structure is a minimum from a search about one site. It needn't be the lowest there, nor its charge the stable one. The cell has one defect for about 100 O, and a uniform background cancels any charge. Its O are matched to the perfect film's by the least movement, which also names any vacant site, and a distance from the defect is from the nearest of that site and its H. r²SCAN and LAK are meta-GGAs, and HSE06 is a screened hybrid. A quadrupole coupling, as NMR sees it, is C_Q = eQV_zz/h, where V_zz is the largest principal value in size of the electric field gradient at the nucleus, with the atoms at rest and no spin. η is that tensor's asymmetry, from 0 to 1, and near 1 the sign of C_Q means little. Q is 2.85783 for ²H, −25.58 for ¹⁷O, 772 for ¹¹⁵In, 107 for ⁷¹Ga and 122 for ⁶⁷Zn, in mb (Pyykkö, Mol. Phys. 116, 1328, 2018), the last good to 8%. The cores are frozen, so their polarisation is left out. The atoms described are any H, any hydroxyl's O, the nearest metal to any H on metal and, where electrons are trapped, the nearby metal or pair of metals whose spheres gain most s electrons in r²SCAN. Beside an H, those must also match the metals that hold the electrons in our DFT code. If that leaves no O or no metal, the most changed one is added, which is that within 4 Å whose 1s level the defect moves most, up or down. In, Ga and Zn count as bonded to O within 2.65, 2.35 and 2.5 Å, and to H within 2.45, 2.2 and 2.25, and H to O within 1.3. Against PySCF's r²SCAN with all electrons in 11 small molecules, the gradients at In, Ga and Zn were on average 10 to 12% too small with the usual potentials, and 2 to 4% with semicore ones, which free the next s and p shells. With either they were about 4% too small at O, and 3% too large at H. In four cells of amorphous InGaZnO₄, semicore potentials raised In's by 10%, Ga's by 9% and Zn's by 4%. No value here is corrected for that. In five defects' cells with the usual potentials, a cutoff of 600 eV or four k-points moved an element's in r²SCAN by under 1% on average. No larger cell was tried, and no second code has repeated a film. Against seven measured couplings of Zn, Ga and O in crystalline oxides and hydroxides, r²SCAN's median miss was 20%, which misses our bar of 15%, LAK's 20% and HSE06's 18%. r²SCAN's were 20 to 26% too small at three Ga, 43% at the one Zn, and up to 17% too large at three O. With semicore potentials, which we tried afterwards, its median miss was 18%. We found none at In or H, or in a film."], "members": [{"r²SCAN": 0.058, "LAK": 0.06, "HSE06": 0.061}, {"r²SCAN": 0.036, "LAK": 0.038, "HSE06": 0.037}, {"r²SCAN": 0.067, "LAK": 0.069, "HSE06": 0.068}, {"r²SCAN": 0.072, "LAK": 0.075, "HSE06": 0.074}, {"note": "Its form leaves a lasting rearrangement of the film.", "r²SCAN": 0.045, "LAK": 0.047, "HSE06": 0.046}, {"r²SCAN": 0.043, "LAK": 0.045, "HSE06": 0.045}, {"r²SCAN": 0.056, "LAK": 0.058, "HSE06": 0.058}, {"r²SCAN": 0.031, "LAK": 0.033, "HSE06": 0.032}, {"note": "Its form leaves a lasting rearrangement of the film.", "r²SCAN": 0.079, "LAK": 0.083, "HSE06": 0.08}, {"r²SCAN": 0.047, "LAK": 0.049, "HSE06": 0.049}, {"r²SCAN": 0.04, "LAK": 0.042}, {"note": "Its form relaxes to another structure in HSE06.", "r²SCAN": 0.064, "LAK": 0.067, "HSE06": 0.066}, {"r²SCAN": 0.035, "LAK": 0.037, "HSE06": 0.036}, {"r²SCAN": 0.068, "LAK": 0.07, "HSE06": 0.072}, {"note": "Its form leaves a lasting rearrangement of the film.", "r²SCAN": 0.053, "LAK": 0.055, "HSE06": 0.054}, {"note": "Its form leaves a lasting rearrangement of the film.", "r²SCAN": 0.028, "LAK": 0.03, "HSE06": 0.03}, {"r²SCAN": 0.065, "LAK": 0.067, "HSE06": 0.067}, {"r²SCAN": 0.031, "LAK": 0.033, "HSE06": 0.032}, {"r²SCAN": 0.055, "LAK": 0.057, "HSE06": 0.057}, {"r²SCAN": 0.071, "LAK": 0.074, "HSE06": 0.072}, {"r²SCAN": 0.072, "LAK": 0.075, "HSE06": 0.073}, {"note": "Its form leaves a lasting rearrangement of the film.", "r²SCAN": 0.031, "LAK": 0.032, "HSE06": 0.032}, {"note": "Its form leaves a lasting rearrangement of the film.", "r²SCAN": 0.073, "LAK": 0.076, "HSE06": 0.073}]}, {"quantity": "the size of ¹⁷O's C_Q at the most changed O within 4 Å at charge +1, in MHz", "methods_and_checks": ["Plane-wave PAW DFT in VASP 6.6.1, with the potentials In_d, Ga_d_GW, Zn, O and H, at 450 eV, in a periodic amorphous cell of about 72 metal atoms, made self-consistent at the one k-point (¼, ¼, ¼). Each run begins with a rough one in PBEsol, which in a charged cell gives a BRMIX warning, as it starts from neutral atoms. Every run is a single point at a structure that r²SCAN relaxed in our DFT code, in a cell that a learned potential had quenched. A defect's structure is a minimum from a search about one site. It needn't be the lowest there, nor its charge the stable one. The cell has one defect for about 100 O, and a uniform background cancels any charge. Its O are matched to the perfect film's by the least movement, which also names any vacant site, and a distance from the defect is from the nearest of that site and its H. r²SCAN and LAK are meta-GGAs, and HSE06 is a screened hybrid. A quadrupole coupling, as NMR sees it, is C_Q = eQV_zz/h, where V_zz is the largest principal value in size of the electric field gradient at the nucleus, with the atoms at rest and no spin. η is that tensor's asymmetry, from 0 to 1, and near 1 the sign of C_Q means little. Q is 2.85783 for ²H, −25.58 for ¹⁷O, 772 for ¹¹⁵In, 107 for ⁷¹Ga and 122 for ⁶⁷Zn, in mb (Pyykkö, Mol. Phys. 116, 1328, 2018), the last good to 8%. The cores are frozen, so their polarisation is left out. The atoms described are any H, any hydroxyl's O, the nearest metal to any H on metal and, where electrons are trapped, the nearby metal or pair of metals whose spheres gain most s electrons in r²SCAN. Beside an H, those must also match the metals that hold the electrons in our DFT code. If that leaves no O or no metal, the most changed one is added, which is that within 4 Å whose 1s level the defect moves most, up or down. In, Ga and Zn count as bonded to O within 2.65, 2.35 and 2.5 Å, and to H within 2.45, 2.2 and 2.25, and H to O within 1.3. Against PySCF's r²SCAN with all electrons in 11 small molecules, the gradients at In, Ga and Zn were on average 10 to 12% too small with the usual potentials, and 2 to 4% with semicore ones, which free the next s and p shells. With either they were about 4% too small at O, and 3% too large at H. In four cells of amorphous InGaZnO₄, semicore potentials raised In's by 10%, Ga's by 9% and Zn's by 4%. No value here is corrected for that. In five defects' cells with the usual potentials, a cutoff of 600 eV or four k-points moved an element's in r²SCAN by under 1% on average. No larger cell was tried, and no second code has repeated a film. Against seven measured couplings of Zn, Ga and O in crystalline oxides and hydroxides, r²SCAN's median miss was 20%, which misses our bar of 15%, LAK's 20% and HSE06's 18%. r²SCAN's were 20 to 26% too small at three Ga, 43% at the one Zn, and up to 17% too large at three O. With semicore potentials, which we tried afterwards, its median miss was 18%. We found none at In or H, or in a film."], "members": [{"member": "cell 1, site 125, O 168 (In2Ga2)", "r²SCAN": 2.74, "LAK": 2.69}, {"member": "cell 1, site 134, O 143 (In2Ga)", "r²SCAN": 5.15, "LAK": 4.81, "HSE06": 5.36}, {"member": "cell 1, site 159, O 154 (Ga2)", "r²SCAN": 4.7, "LAK": 4.42, "HSE06": 4.9}, {"member": "cell 2, site 101, O 162 (InGa2)", "r²SCAN": 4.59, "LAK": 4.34, "HSE06": 4.76}, {"member": "cell 2, site 110, O 143 (In3Ga)", "note": "Its form leaves a lasting rearrangement of the film.", "r²SCAN": 2.85, "LAK": 2.69, "HSE06": 2.95}, {"member": "cell 2, site 149, O 164 (In3Ga)", "r²SCAN": 2.48, "LAK": 2.36, "HSE06": 2.55}, {"member": "cell 3, site 124, O 162 (In4)", "r²SCAN": 1.9, "LAK": 1.84, "HSE06": 1.95}, {"member": "cell 3, site 146, O 153 (In2Ga)", "r²SCAN": 5.07, "LAK": 4.69, "HSE06": 5.32}, {"member": "cell 3, site 81, O 119 (In3)", "note": "Its form leaves a lasting rearrangement of the film.", "r²SCAN": 5.8, "LAK": 5.32, "HSE06": 6.09}, {"member": "cell 4, site 80, O 101 (In3Ga)", "r²SCAN": 2.18, "LAK": 2.1, "HSE06": 2.24}, {"member": "cell 4, site 85, O 178 (In3Ga)", "r²SCAN": 3.38, "LAK": 3.22, "HSE06": 3.45}, {"member": "cell 4, site 86, O 126 (In3Ga)", "note": "Its form relaxes to another structure in HSE06.", "r²SCAN": 3.24, "LAK": 3.09, "HSE06": 3.39}, {"member": "cell 5, site 131, O 129 (In2Ga2)", "r²SCAN": 3.99, "LAK": 3.85, "HSE06": 4.05}, {"member": "cell 5, site 160, O 173 (In2Ga2)", "r²SCAN": 1.48, "LAK": 1.42, "HSE06": 1.54}, {"member": "cell 5, site 170, O 126 (InGa2)", "note": "Its form leaves a lasting rearrangement of the film.", "r²SCAN": 5.16, "LAK": 4.86, "HSE06": 5.33}, {"member": "cell 6, site 120, O 119 (In3)", "note": "Its form leaves a lasting rearrangement of the film.", "r²SCAN": 5.26, "LAK": 4.77, "HSE06": 5.57}, {"r²SCAN": 3.24, "LAK": 3.03, "HSE06": 3.41}, {"member": "cell 6, site 78, O 130 (In2Ga)", "r²SCAN": 6.04, "LAK": 5.55, "HSE06": 6.29}, {"member": "cell 7, site 147, O 78 (In2Ga)", "r²SCAN": 4.33, "LAK": 3.99, "HSE06": 4.57}, {"member": "cell 7, site 164, O 92 (In3Ga)", "r²SCAN": 3.03, "LAK": 2.91, "HSE06": 3.1}, {"member": "cell 8, site 142, O 93 (In4)", "r²SCAN": 2.58, "LAK": 2.42, "HSE06": 2.72}, {"member": "cell 8, site 146, O 85 (In2Ga)", "note": "Its form leaves a lasting rearrangement of the film.", "r²SCAN": 4.85, "LAK": 4.53, "HSE06": 5.08}, {"member": "cell 8, site 99, O 119 (In3Ga)", "note": "Its form leaves a lasting rearrangement of the film.", "r²SCAN": 1.34, "LAK": 1.31, "HSE06": 1.4}]}, {"quantity": "the size of ⁷¹Ga's C_Q at the nearest metal to an H on metal at charge −1 (with two electrons trapped on metals), in MHz", "methods_and_checks": ["Plane-wave PAW DFT in VASP 6.6.1, with the potentials In_d, Ga_d_GW, Zn, O and H, at 450 eV, in a periodic amorphous cell of about 72 metal atoms, made self-consistent at the one k-point (¼, ¼, ¼). Each run begins with a rough one in PBEsol, which in a charged cell gives a BRMIX warning, as it starts from neutral atoms. Every run is a single point at a structure that r²SCAN relaxed in our DFT code, in a cell that a learned potential had quenched. A defect's structure is a minimum from a search about one site. It needn't be the lowest there, nor its charge the stable one. The cell has one defect for about 100 O, and a uniform background cancels any charge. Its O are matched to the perfect film's by the least movement, which also names any vacant site, and a distance from the defect is from the nearest of that site and its H. r²SCAN and LAK are meta-GGAs, and HSE06 is a screened hybrid. A quadrupole coupling, as NMR sees it, is C_Q = eQV_zz/h, where V_zz is the largest principal value in size of the electric field gradient at the nucleus, with the atoms at rest and no spin. η is that tensor's asymmetry, from 0 to 1, and near 1 the sign of C_Q means little. Q is 2.85783 for ²H, −25.58 for ¹⁷O, 772 for ¹¹⁵In, 107 for ⁷¹Ga and 122 for ⁶⁷Zn, in mb (Pyykkö, Mol. Phys. 116, 1328, 2018), the last good to 8%. The cores are frozen, so their polarisation is left out. The atoms described are any H, any hydroxyl's O, the nearest metal to any H on metal and, where electrons are trapped, the nearby metal or pair of metals whose spheres gain most s electrons in r²SCAN. Beside an H, those must also match the metals that hold the electrons in our DFT code. If that leaves no O or no metal, the most changed one is added, which is that within 4 Å whose 1s level the defect moves most, up or down. In, Ga and Zn count as bonded to O within 2.65, 2.35 and 2.5 Å, and to H within 2.45, 2.2 and 2.25, and H to O within 1.3. Against PySCF's r²SCAN with all electrons in 11 small molecules, the gradients at In, Ga and Zn were on average 10 to 12% too small with the usual potentials, and 2 to 4% with semicore ones, which free the next s and p shells. With either they were about 4% too small at O, and 3% too large at H. In four cells of amorphous InGaZnO₄, semicore potentials raised In's by 10%, Ga's by 9% and Zn's by 4%. No value here is corrected for that. In five defects' cells with the usual potentials, a cutoff of 600 eV or four k-points moved an element's in r²SCAN by under 1% on average. No larger cell was tried, and no second code has repeated a film. Against seven measured couplings of Zn, Ga and O in crystalline oxides and hydroxides, r²SCAN's median miss was 20%, which misses our bar of 15%, LAK's 20% and HSE06's 18%. r²SCAN's were 20 to 26% too small at three Ga, 43% at the one Zn, and up to 17% too large at three O. With semicore potentials, which we tried afterwards, its median miss was 18%. We found none at In or H, or in a film."], "members": [{"member": "cell 1, site 134, Ga 65 (4 O and 1 H)", "note": "Its form lies over another that a wider search found at its site. Its form is of a sort that in HSE06 is almost never as stable as charge +1, except in Ga-rich films with no In.", "r²SCAN": 10.3, "LAK": 10.5}, {"member": "cell 1, site 134, from a later search, Ga 64 (4 O and 1 H)", "note": "Its form is shallow in r²SCAN, and may ionise in a larger cell. Its form lies over another that a wider search found at its site. Its form is of a sort that in HSE06 is almost never as stable as charge +1, except in Ga-rich films with no In. Its form relaxes to another structure in HSE06.", "r²SCAN": 22.2, "LAK": 22.2, "HSE06": 22.7}, {"member": "cell 2, site 110, Ga 67 (4 O and 1 H)", "note": "Its form lies over another that a wider search found at its site. Its form is of a sort that in HSE06 is almost never as stable as charge +1, except in Ga-rich films with no In.", "r²SCAN": 9.6, "LAK": 9.6, "HSE06": 10.2}, {"member": "cell 3, site 124, Ga 49 (5 O and 1 H)", "note": "Its form is shallow in r²SCAN, and may ionise in a larger cell. Its form leaves a lasting rearrangement of the film. Its form is of a sort that in HSE06 is almost never as stable as charge +1, except in Ga-rich films with no In.", "r²SCAN": 9.3, "LAK": 9.5, "HSE06": 9.5}, {"member": "cell 3, site 81, Ga 58 (3 O and 1 H)", "note": "Its form is of a sort that in HSE06 is almost never as stable as charge +1, except in Ga-rich films with no In.", "r²SCAN": 11.3, "LAK": 11.1, "HSE06": 11.5}, {"member": "cell 4, site 85, from a later search, Ga 70 (3 O and 1 H)", "note": "Its form leaves a lasting rearrangement of the film. Its form lies over another that a wider search found at its site. Its form is of a sort that in HSE06 is almost never as stable as charge +1, except in Ga-rich films with no In.", "r²SCAN": 10.7, "LAK": 10.5, "HSE06": 10.7}, {"member": "cell 5, site 160, Ga 64 (4 O and 1 H)", "note": "Its form is shallow in r²SCAN, and may ionise in a larger cell. Its form lies over another that a wider search found at its site. Its form is of a sort that in HSE06 is almost never as stable as charge +1, except in Ga-rich films with no In.", "r²SCAN": 14.9, "LAK": 15.0, "HSE06": 15.4}, {"member": "cell 5, site 160, from a later search, Ga 51 (4 O and 1 H)", "note": "Its form is shallow in r²SCAN, and may ionise in a larger cell. Its form lies over another that a wider search found at its site. Its form is of a sort that in HSE06 is almost never as stable as charge +1, except in Ga-rich films with no In.", "r²SCAN": 33.9, "LAK": 34.0, "HSE06": 34.7}, {"member": "cell 5, site 170, Ga 70 (3 O and 1 H)", "note": "Its form is shallow in r²SCAN, and may ionise in a larger cell. Its form lies over another that a wider search found at its site. Its form is of a sort that in HSE06 is almost never as stable as charge +1, except in Ga-rich films with no In.", "r²SCAN": 8.0, "LAK": 8.0, "HSE06": 8.2}, {"member": "cell 5, site 170, from a later search, Ga 68 (4 O and 1 H)", "note": "Its form is shallow in r²SCAN, and may ionise in a larger cell. Its form lies over another that a wider search found at its site. Its form is of a sort that in HSE06 is almost never as stable as charge +1, except in Ga-rich films with no In. Its form relaxes to another structure in HSE06.", "r²SCAN": 15.0, "LAK": 14.9, "HSE06": 15.2}, {"member": "cell 6, site 120, Ga 71 (4 O and 1 H)", "note": "Its form is shallow in r²SCAN, and may ionise in a larger cell. Its form leaves a lasting rearrangement of the film. Its form is of a sort that in HSE06 is almost never as stable as charge +1, except in Ga-rich films with no In.", "r²SCAN": 12.8, "LAK": 12.8, "HSE06": 13.3}, {"note": "Its form is shallow in r²SCAN, and may ionise in a larger cell. Its form is of a sort that in HSE06 is almost never as stable as charge +1, except in Ga-rich films with no In.", "r²SCAN": 10.5, "LAK": 10.6, "HSE06": 10.4}, {"member": "cell 7, site 164, Ga 62 (3 O and 1 H)", "note": "Its form is of a sort that in HSE06 is almost never as stable as charge +1, except in Ga-rich films with no In.", "r²SCAN": 34.5, "LAK": 34.7, "HSE06": 35.5}, {"member": "cell 8, site 142, Ga 66 (5 O and 1 H)", "note": "Its form is shallow in r²SCAN, and may ionise in a larger cell. Its form is of a sort that in HSE06 is almost never as stable as charge +1, except in Ga-rich films with no In.", "r²SCAN": 7.7, "LAK": 7.9, "HSE06": 8.0}, {"member": "cell 8, site 99, Ga 62 (3 O and 1 H)", "note": "Its form is shallow in r²SCAN, and may ionise in a larger cell. Its form leaves a lasting rearrangement of the film. Its form lies over another that a wider search found at its site. Its form is of a sort that in HSE06 is almost never as stable as charge +1, except in Ga-rich films with no In.", "r²SCAN": 24.4, "LAK": 24.5, "HSE06": 25.3}]}, {"quantity": "the size of ²H's C_Q at an H on metal at charge −1 (with two electrons trapped on metals), in MHz", "methods_and_checks": ["Plane-wave PAW DFT in VASP 6.6.1, with the potentials In_d, Ga_d_GW, Zn, O and H, at 450 eV, in a periodic amorphous cell of about 72 metal atoms, made self-consistent at the one k-point (¼, ¼, ¼). Each run begins with a rough one in PBEsol, which in a charged cell gives a BRMIX warning, as it starts from neutral atoms. Every run is a single point at a structure that r²SCAN relaxed in our DFT code, in a cell that a learned potential had quenched. A defect's structure is a minimum from a search about one site. It needn't be the lowest there, nor its charge the stable one. The cell has one defect for about 100 O, and a uniform background cancels any charge. Its O are matched to the perfect film's by the least movement, which also names any vacant site, and a distance from the defect is from the nearest of that site and its H. r²SCAN and LAK are meta-GGAs, and HSE06 is a screened hybrid. A quadrupole coupling, as NMR sees it, is C_Q = eQV_zz/h, where V_zz is the largest principal value in size of the electric field gradient at the nucleus, with the atoms at rest and no spin. η is that tensor's asymmetry, from 0 to 1, and near 1 the sign of C_Q means little. Q is 2.85783 for ²H, −25.58 for ¹⁷O, 772 for ¹¹⁵In, 107 for ⁷¹Ga and 122 for ⁶⁷Zn, in mb (Pyykkö, Mol. Phys. 116, 1328, 2018), the last good to 8%. The cores are frozen, so their polarisation is left out. The atoms described are any H, any hydroxyl's O, the nearest metal to any H on metal and, where electrons are trapped, the nearby metal or pair of metals whose spheres gain most s electrons in r²SCAN. Beside an H, those must also match the metals that hold the electrons in our DFT code. If that leaves no O or no metal, the most changed one is added, which is that within 4 Å whose 1s level the defect moves most, up or down. In, Ga and Zn count as bonded to O within 2.65, 2.35 and 2.5 Å, and to H within 2.45, 2.2 and 2.25, and H to O within 1.3. Against PySCF's r²SCAN with all electrons in 11 small molecules, the gradients at In, Ga and Zn were on average 10 to 12% too small with the usual potentials, and 2 to 4% with semicore ones, which free the next s and p shells. With either they were about 4% too small at O, and 3% too large at H. In four cells of amorphous InGaZnO₄, semicore potentials raised In's by 10%, Ga's by 9% and Zn's by 4%. No value here is corrected for that. In five defects' cells with the usual potentials, a cutoff of 600 eV or four k-points moved an element's in r²SCAN by under 1% on average. No larger cell was tried, and no second code has repeated a film. Against seven measured couplings of Zn, Ga and O in crystalline oxides and hydroxides, r²SCAN's median miss was 20%, which misses our bar of 15%, LAK's 20% and HSE06's 18%. r²SCAN's were 20 to 26% too small at three Ga, 43% at the one Zn, and up to 17% too large at three O. With semicore potentials, which we tried afterwards, its median miss was 18%. We found none at In or H, or in a film."], "members": [{"note": "Its form lies over another that a wider search found at its site. Its form is of a sort that in HSE06 is almost never as stable as charge +1, except in Ga-rich films with no In.", "r²SCAN": 0.031, "LAK": 0.032, "HSE06": 0.033}, {"note": "Its form is shallow in r²SCAN, and may ionise in a larger cell. Its form lies over another that a wider search found at its site. Its form is of a sort that in HSE06 is almost never as stable as charge +1, except in Ga-rich films with no In. Its form relaxes to another structure in HSE06.", "r²SCAN": 0.051, "LAK": 0.054, "HSE06": 0.053}, {"note": "Its form is shallow in r²SCAN, and may ionise in a larger cell. Its form lies over another that a wider search found at its site. Its form is of a sort that in HSE06 is almost never as stable as charge +1, except in Ga-rich films with no In.", "r²SCAN": 0.057, "LAK": 0.059, "HSE06": 0.058}, {"note": "Its form is of a sort that in HSE06 is almost never as stable as charge +1, except in Ga-rich films with no In.", "r²SCAN": 0.04, "LAK": 0.042, "HSE06": 0.042}, {"note": "Its form lies over another that a wider search found at its site. Its form is of a sort that in HSE06 is almost never as stable as charge +1, except in Ga-rich films with no In.", "r²SCAN": 0.058, "LAK": 0.06, "HSE06": 0.062}, {"note": "Its form is shallow in r²SCAN, and may ionise in a larger cell. Its form leaves a lasting rearrangement of the film. Its form is of a sort that in HSE06 is almost never as stable as charge +1, except in Ga-rich films with no In.", "r²SCAN": 0.057, "LAK": 0.059, "HSE06": 0.059}, {"note": "Its form is of a sort that in HSE06 is almost never as stable as charge +1, except in Ga-rich films with no In.", "r²SCAN": 0.08, "LAK": 0.083, "HSE06": 0.08}, {"note": "Its form is shallow in r²SCAN, and may ionise in a larger cell. Its form leaves a lasting rearrangement of the film. Its form lies over another that a wider search found at its site. Its form is of a sort that in HSE06 is almost never as stable as charge +1, except in Ga-rich films with no In.", "r²SCAN": 0.067, "LAK": 0.069, "HSE06": 0.069}, {"note": "Its form is shallow in r²SCAN, and may ionise in a larger cell. Its form is of a sort that in HSE06 is almost never as stable as charge +1, except in Ga-rich films with no In.", "r²SCAN": 0.048, "LAK": 0.051, "HSE06": 0.049}, {"note": "Its form is shallow in r²SCAN, and may ionise in a larger cell. Its form leaves a lasting rearrangement of the film. Its form lies over another that a wider search found at its site. Its form is of a sort that in HSE06 is almost never as stable as charge +1, except in Ga-rich films with no In.", "r²SCAN": 0.074, "LAK": 0.078, "HSE06": 0.076}, {"note": "Its form leaves a lasting rearrangement of the film. Its form lies over another that a wider search found at its site. Its form is of a sort that in HSE06 is almost never as stable as charge +1, except in Ga-rich films with no In.", "r²SCAN": 0.085, "LAK": 0.089, "HSE06": 0.087}, {"note": "Its form is shallow in r²SCAN, and may ionise in a larger cell. Its form lies over another that a wider search found at its site. Its form is of a sort that in HSE06 is almost never as stable as charge +1, except in Ga-rich films with no In.", "r²SCAN": 0.066, "LAK": 0.069, "HSE06": 0.068}, {"note": "Its form is shallow in r²SCAN, and may ionise in a larger cell. Its form lies over another that a wider search found at its site. Its form is of a sort that in HSE06 is almost never as stable as charge +1, except in Ga-rich films with no In.", "r²SCAN": 0.075, "LAK": 0.078, "HSE06": 0.076}, {"note": "Its form is shallow in r²SCAN, and may ionise in a larger cell. Its form lies over another that a wider search found at its site. Its form is of a sort that in HSE06 is almost never as stable as charge +1, except in Ga-rich films with no In.", "r²SCAN": 0.09, "LAK": 0.094, "HSE06": 0.091}, {"note": "Its form is shallow in r²SCAN, and may ionise in a larger cell. Its form lies over another that a wider search found at its site. Its form is of a sort that in HSE06 is almost never as stable as charge +1, except in Ga-rich films with no In. Its form relaxes to another structure in HSE06.", "r²SCAN": 0.079, "LAK": 0.082, "HSE06": 0.08}, {"note": "Its form is shallow in r²SCAN, and may ionise in a larger cell. Its form leaves a lasting rearrangement of the film. Its form is of a sort that in HSE06 is almost never as stable as charge +1, except in Ga-rich films with no In.", "r²SCAN": 0.035, "LAK": 0.036, "HSE06": 0.037}, {"note": "Its form is shallow in r²SCAN, and may ionise in a larger cell. Its form is of a sort that in HSE06 is almost never as stable as charge +1, except in Ga-rich films with no In.", "r²SCAN": 0.095, "LAK": 0.098, "HSE06": 0.098}, {"note": "Its form is shallow in r²SCAN, and may ionise in a larger cell. Its form lies over another that a wider search found at its site. Its form is of a sort that in HSE06 is almost never as stable as charge +1, except in Ga-rich films with no In.", "r²SCAN": 0.032, "LAK": 0.033, "HSE06": 0.033}, {"note": "Its form is shallow in r²SCAN, and may ionise in a larger cell. Its form leaves a lasting rearrangement of the film. Its form lies over another that a wider search found at its site. Its form is of a sort that in HSE06 is almost never as stable as charge +1, except in Ga-rich films with no In.", "r²SCAN": 0.051, "LAK": 0.053, "HSE06": 0.053}, {"note": "Its form lies over another that a wider search found at its site. Its form is of a sort that in HSE06 is almost never as stable as charge +1, except in Ga-rich films with no In.", "r²SCAN": 0.066, "LAK": 0.068, "HSE06": 0.068}, {"note": "Its form is of a sort that in HSE06 is almost never as stable as charge +1, except in Ga-rich films with no In.", "r²SCAN": 0.087, "LAK": 0.091, "HSE06": 0.088}, {"note": "Its form is shallow in r²SCAN, and may ionise in a larger cell. Its form is of a sort that in HSE06 is almost never as stable as charge +1, except in Ga-rich films with no In.", "r²SCAN": 0.064, "LAK": 0.066, "HSE06": 0.068}, {"note": "Its form is shallow in r²SCAN, and may ionise in a larger cell. Its form leaves a lasting rearrangement of the film. Its form lies over another that a wider search found at its site. Its form is of a sort that in HSE06 is almost never as stable as charge +1, except in Ga-rich films with no In.", "r²SCAN": 0.087, "LAK": 0.09, "HSE06": 0.087}], "agreement": {"margin": 0.002, "all methods": {"on_each_member's_sign": {"agree": 23, "disagree": 0}, "on_each_pair's_order": {"agree": 236, "disagree": 0, "too_close_to_tell": 17}}, "LAK against r²SCAN": {"on_each_member's_sign": {"agree": 23, "disagree": 0}, "on_each_pair's_order": {"agree": 237, "disagree": 0, "too_close_to_tell": 16}, "mean_difference": 0.00257, "mean_absolute_difference_as_percent_of_the_mean_size": 4.0, "mean_absolute_difference_in_changes_between_members_as_percent_of_their_mean_size": 4.7}, "HSE06 against r²SCAN": {"on_each_member's_sign": {"agree": 23, "disagree": 0}, "on_each_pair's_order": {"agree": 237, "disagree": 0, "too_close_to_tell": 16}, "mean_difference": 0.00174, "mean_absolute_difference_as_percent_of_the_mean_size": 2.7, "mean_absolute_difference_in_changes_between_members_as_percent_of_their_mean_size": 4.7}}}, {"quantity": "the size of ¹¹⁵In's C_Q at a metal with a share of the trapped electrons at charge −1 (with two electrons trapped on metals), in MHz", "methods_and_checks": ["Plane-wave PAW DFT in VASP 6.6.1, with the potentials In_d, Ga_d_GW, Zn, O and H, at 450 eV, in a periodic amorphous cell of about 72 metal atoms, made self-consistent at the one k-point (¼, ¼, ¼). Each run begins with a rough one in PBEsol, which in a charged cell gives a BRMIX warning, as it starts from neutral atoms. Every run is a single point at a structure that r²SCAN relaxed in our DFT code, in a cell that a learned potential had quenched. A defect's structure is a minimum from a search about one site. It needn't be the lowest there, nor its charge the stable one. The cell has one defect for about 100 O, and a uniform background cancels any charge. Its O are matched to the perfect film's by the least movement, which also names any vacant site, and a distance from the defect is from the nearest of that site and its H. r²SCAN and LAK are meta-GGAs, and HSE06 is a screened hybrid. A quadrupole coupling, as NMR sees it, is C_Q = eQV_zz/h, where V_zz is the largest principal value in size of the electric field gradient at the nucleus, with the atoms at rest and no spin. η is that tensor's asymmetry, from 0 to 1, and near 1 the sign of C_Q means little. Q is 2.85783 for ²H, −25.58 for ¹⁷O, 772 for ¹¹⁵In, 107 for ⁷¹Ga and 122 for ⁶⁷Zn, in mb (Pyykkö, Mol. Phys. 116, 1328, 2018), the last good to 8%. The cores are frozen, so their polarisation is left out. The atoms described are any H, any hydroxyl's O, the nearest metal to any H on metal and, where electrons are trapped, the nearby metal or pair of metals whose spheres gain most s electrons in r²SCAN. Beside an H, those must also match the metals that hold the electrons in our DFT code. If that leaves no O or no metal, the most changed one is added, which is that within 4 Å whose 1s level the defect moves most, up or down. In, Ga and Zn count as bonded to O within 2.65, 2.35 and 2.5 Å, and to H within 2.45, 2.2 and 2.25, and H to O within 1.3. Against PySCF's r²SCAN with all electrons in 11 small molecules, the gradients at In, Ga and Zn were on average 10 to 12% too small with the usual potentials, and 2 to 4% with semicore ones, which free the next s and p shells. With either they were about 4% too small at O, and 3% too large at H. In four cells of amorphous InGaZnO₄, semicore potentials raised In's by 10%, Ga's by 9% and Zn's by 4%. No value here is corrected for that. In five defects' cells with the usual potentials, a cutoff of 600 eV or four k-points moved an element's in r²SCAN by under 1% on average. No larger cell was tried, and no second code has repeated a film. Against seven measured couplings of Zn, Ga and O in crystalline oxides and hydroxides, r²SCAN's median miss was 20%, which misses our bar of 15%, LAK's 20% and HSE06's 18%. r²SCAN's were 20 to 26% too small at three Ga, 43% at the one Zn, and up to 17% too large at three O. With semicore potentials, which we tried afterwards, its median miss was 18%. We found none at In or H, or in a film."], "members": [{"member": "cell 1, site 134, In 38 (4 O)", "note": "Its form lies over another that a wider search found at its site. Its form is of a sort that in HSE06 is almost never as stable as charge +1, except in Ga-rich films with no In.", "r²SCAN": 139.0, "HSE06": 147.0}, {"member": "cell 1, site 134, In 44 (3 O and 1 H)", "note": "Its form lies over another that a wider search found at its site. Its form is of a sort that in HSE06 is almost never as stable as charge +1, except in Ga-rich films with no In.", "r²SCAN": 435.0, "LAK": 446.0, "HSE06": 461.0}, {"member": "cell 1, site 134, from a later search, In 44 (5 O)", "note": "Its form is shallow in r²SCAN, and may ionise in a larger cell. Its form lies over another that a wider search found at its site. Its form is of a sort that in HSE06 is almost never as stable as charge +1, except in Ga-rich films with no In. Its form relaxes to another structure in HSE06.", "r²SCAN": 229.0, "LAK": 233.0, "HSE06": 243.0}, {"member": "cell 1, site 134, from a later search, In 47 (4 O)", "note": "Its form is shallow in r²SCAN, and may ionise in a larger cell. Its form lies over another that a wider search found at its site. Its form is of a sort that in HSE06 is almost never as stable as charge +1, except in Ga-rich films with no In. Its form relaxes to another structure in HSE06.", "r²SCAN": 147.0, "LAK": 132.0, "HSE06": 140.0}, {"member": "cell 1, site 159, In 27 (5 O)", "note": "Its form is shallow in r²SCAN, and may ionise in a larger cell. Its form lies over another that a wider search found at its site. Its form is of a sort that in HSE06 is almost never as stable as charge +1, except in Ga-rich films with no In.", "r²SCAN": 314.0, "LAK": 331.0, "HSE06": 339.0}, {"member": "cell 2, site 101, In 35 (3 O and 1 H)", "note": "Its form is of a sort that in HSE06 is almost never as stable as charge +1, except in Ga-rich films with no In.", "r²SCAN": 349.0, "LAK": 363.0, "HSE06": 370.0}, {"member": "cell 2, site 101, In 6 (4 O)", "note": "Its form is of a sort that in HSE06 is almost never as stable as charge +1, except in Ga-rich films with no In.", "r²SCAN": 281.0, "LAK": 285.0, "HSE06": 294.0}, {"member": "cell 2, site 110, In 17 (5 O)", "note": "Its form lies over another that a wider search found at its site. Its form is of a sort that in HSE06 is almost never as stable as charge +1, except in Ga-rich films with no In.", "r²SCAN": 281.0, "LAK": 295.0, "HSE06": 304.0}, {"member": "cell 3, site 124, In 38 (4 O)", "note": "Its form is shallow in r²SCAN, and may ionise in a larger cell. Its form leaves a lasting rearrangement of the film. Its form is of a sort that in HSE06 is almost never as stable as charge +1, except in Ga-rich films with no In.", "LAK": 257.0, "HSE06": 264.0}, {"member": "cell 3, site 81, In 7 (3 O)", "note": "Its form is of a sort that in HSE06 is almost never as stable as charge +1, except in Ga-rich films with no In.", "r²SCAN": 426.0, "LAK": 433.0, "HSE06": 452.0}, {"member": "cell 4, site 80, In 23 (4 O)", "note": "Its form is shallow in r²SCAN, and may ionise in a larger cell. Its form leaves a lasting rearrangement of the film. Its form lies over another that a wider search found at its site. Its form is of a sort that in HSE06 is almost never as stable as charge +1, except in Ga-rich films with no In.", "r²SCAN": 218.0, "LAK": 221.0, "HSE06": 232.0}, {"member": "cell 4, site 80, from a later search, In 17 (4 O)", "note": "Its form is shallow in r²SCAN, and may ionise in a larger cell. Its form is of a sort that in HSE06 is almost never as stable as charge +1, except in Ga-rich films with no In.", "r²SCAN": 412.0, "LAK": 414.0, "HSE06": 437.0}, {"member": "cell 4, site 85, from a later search, In 19 (4 O and 1 H)", "note": "Its form leaves a lasting rearrangement of the film. Its form lies over another that a wider search found at its site. Its form is of a sort that in HSE06 is almost never as stable as charge +1, except in Ga-rich films with no In.", "r²SCAN": 430.0, "LAK": 441.0, "HSE06": 456.0}, {"member": "cell 5, site 160, from a later search, In 40 (4 O)", "note": "Its form is shallow in r²SCAN, and may ionise in a larger cell. Its form lies over another that a wider search found at its site. Its form is of a sort that in HSE06 is almost never as stable as charge +1, except in Ga-rich films with no In.", "r²SCAN": 216.0, "LAK": 231.0, "HSE06": 235.0}, {"member": "cell 5, site 170, In 9 (4 O and 1 H)", "note": "Its form is shallow in r²SCAN, and may ionise in a larger cell. Its form lies over another that a wider search found at its site. Its form is of a sort that in HSE06 is almost never as stable as charge +1, except in Ga-rich films with no In.", "r²SCAN": 236.0, "LAK": 246.0, "HSE06": 258.0}, {"member": "cell 5, site 170, from a later search, In 9 (3 O and 1 H)", "note": "Its form is shallow in r²SCAN, and may ionise in a larger cell. Its form lies over another that a wider search found at its site. Its form is of a sort that in HSE06 is almost never as stable as charge +1, except in Ga-rich films with no In. Its form relaxes to another structure in HSE06.", "r²SCAN": 339.0, "LAK": 353.0, "HSE06": 362.0}, {"member": "cell 6, site 120, In 39 (3 O)", "note": "Its form is shallow in r²SCAN, and may ionise in a larger cell. Its form leaves a lasting rearrangement of the film. Its form is of a sort that in HSE06 is almost never as stable as charge +1, except in Ga-rich films with no In.", "r²SCAN": 288.0, "LAK": 295.0, "HSE06": 304.0}, {"note": "Its form is shallow in r²SCAN, and may ionise in a larger cell. Its form is of a sort that in HSE06 is almost never as stable as charge +1, except in Ga-rich films with no In.", "r²SCAN": 318.0, "LAK": 321.0, "HSE06": 335.0}, {"member": "cell 6, site 78, In 24 (4 O)", "note": "Its form is shallow in r²SCAN, and may ionise in a larger cell. Its form lies over another that a wider search found at its site. Its form is of a sort that in HSE06 is almost never as stable as charge +1, except in Ga-rich films with no In.", "r²SCAN": 94.0, "LAK": 98.0, "HSE06": 103.0}, {"note": "Its form is shallow in r²SCAN, and may ionise in a larger cell. Its form leaves a lasting rearrangement of the film. Its form lies over another that a wider search found at its site. Its form is of a sort that in HSE06 is almost never as stable as charge +1, except in Ga-rich films with no In.", "r²SCAN": 260.0, "LAK": 266.0, "HSE06": 272.0}, {"member": "cell 7, site 147, In 6 (5 O)", "note": "Its form lies over another that a wider search found at its site. Its form is of a sort that in HSE06 is almost never as stable as charge +1, except in Ga-rich films with no In.", "r²SCAN": 253.0, "LAK": 258.0, "HSE06": 269.0}, {"member": "cell 7, site 164, In 1 (4 O)", "note": "Its form is of a sort that in HSE06 is almost never as stable as charge +1, except in Ga-rich films with no In.", "r²SCAN": 172.0, "LAK": 180.0, "HSE06": 184.0}, {"member": "cell 7, site 164, In 34 (4 O)", "note": "Its form is of a sort that in HSE06 is almost never as stable as charge +1, except in Ga-rich films with no In.", "r²SCAN": 415.0, "LAK": 426.0, "HSE06": 438.0}, {"member": "cell 8, site 142, In 20 (4 O)", "note": "Its form is shallow in r²SCAN, and may ionise in a larger cell. Its form is of a sort that in HSE06 is almost never as stable as charge +1, except in Ga-rich films with no In.", "r²SCAN": 117.0, "LAK": 139.0, "HSE06": 138.0}, {"member": "cell 8, site 99, In 16 (5 O and 1 H)", "note": "Its form is shallow in r²SCAN, and may ionise in a larger cell. Its form leaves a lasting rearrangement of the film. Its form lies over another that a wider search found at its site. Its form is of a sort that in HSE06 is almost never as stable as charge +1, except in Ga-rich films with no In.", "r²SCAN": 169.0, "LAK": 166.0, "HSE06": 176.0}, {"member": "cell 8, site 99, In 27 (4 O)", "note": "Its form is shallow in r²SCAN, and may ionise in a larger cell. Its form leaves a lasting rearrangement of the film. Its form lies over another that a wider search found at its site. Its form is of a sort that in HSE06 is almost never as stable as charge +1, except in Ga-rich films with no In.", "r²SCAN": 145.0, "LAK": 171.0, "HSE06": 169.0}]}, {"quantity": "the size of ¹¹⁵In's C_Q at the nearest metal to an H on metal at charge +1, in MHz", "methods_and_checks": ["Plane-wave PAW DFT in VASP 6.6.1, with the potentials In_d, Ga_d_GW, Zn, O and H, at 450 eV, in a periodic amorphous cell of about 72 metal atoms, made self-consistent at the one k-point (¼, ¼, ¼). Each run begins with a rough one in PBEsol, which in a charged cell gives a BRMIX warning, as it starts from neutral atoms. Every run is a single point at a structure that r²SCAN relaxed in our DFT code, in a cell that a learned potential had quenched. A defect's structure is a minimum from a search about one site. It needn't be the lowest there, nor its charge the stable one. The cell has one defect for about 100 O, and a uniform background cancels any charge. Its O are matched to the perfect film's by the least movement, which also names any vacant site, and a distance from the defect is from the nearest of that site and its H. r²SCAN and LAK are meta-GGAs, and HSE06 is a screened hybrid. A quadrupole coupling, as NMR sees it, is C_Q = eQV_zz/h, where V_zz is the largest principal value in size of the electric field gradient at the nucleus, with the atoms at rest and no spin. η is that tensor's asymmetry, from 0 to 1, and near 1 the sign of C_Q means little. Q is 2.85783 for ²H, −25.58 for ¹⁷O, 772 for ¹¹⁵In, 107 for ⁷¹Ga and 122 for ⁶⁷Zn, in mb (Pyykkö, Mol. Phys. 116, 1328, 2018), the last good to 8%. The cores are frozen, so their polarisation is left out. The atoms described are any H, any hydroxyl's O, the nearest metal to any H on metal and, where electrons are trapped, the nearby metal or pair of metals whose spheres gain most s electrons in r²SCAN. Beside an H, those must also match the metals that hold the electrons in our DFT code. If that leaves no O or no metal, the most changed one is added, which is that within 4 Å whose 1s level the defect moves most, up or down. In, Ga and Zn count as bonded to O within 2.65, 2.35 and 2.5 Å, and to H within 2.45, 2.2 and 2.25, and H to O within 1.3. Against PySCF's r²SCAN with all electrons in 11 small molecules, the gradients at In, Ga and Zn were on average 10 to 12% too small with the usual potentials, and 2 to 4% with semicore ones, which free the next s and p shells. With either they were about 4% too small at O, and 3% too large at H. In four cells of amorphous InGaZnO₄, semicore potentials raised In's by 10%, Ga's by 9% and Zn's by 4%. No value here is corrected for that. In five defects' cells with the usual potentials, a cutoff of 600 eV or four k-points moved an element's in r²SCAN by under 1% on average. No larger cell was tried, and no second code has repeated a film. Against seven measured couplings of Zn, Ga and O in crystalline oxides and hydroxides, r²SCAN's median miss was 20%, which misses our bar of 15%, LAK's 20% and HSE06's 18%. r²SCAN's were 20 to 26% too small at three Ga, 43% at the one Zn, and up to 17% too large at three O. With semicore potentials, which we tried afterwards, its median miss was 18%. We found none at In or H, or in a film."], "members": [{"member": "cell 1, site 134, In 47 (5 O and 1 H)", "r²SCAN": 111.0, "LAK": 110.0, "HSE06": 120.0}, {"member": "cell 1, site 159, In 17 (4 O and 1 H)", "r²SCAN": 197.0, "LAK": 197.0, "HSE06": 206.0}, {"member": "cell 2, site 101, In 6 (4 O and 1 H)", "r²SCAN": 291.0, "LAK": 287.0, "HSE06": 302.0}, {"member": "cell 2, site 110, In 36 (6 O and 1 H)", "note": "Its form leaves a lasting rearrangement of the film.", "r²SCAN": 253.0, "LAK": 253.0, "HSE06": 263.0}, {"member": "cell 2, site 149, In 5 (5 O and 1 H)", "r²SCAN": 80.0, "LAK": 80.0, "HSE06": 84.0}, {"member": "cell 3, site 146, In 22 (5 O and 1 H)", "r²SCAN": 72.0, "LAK": 73.0, "HSE06": 74.0}, {"member": "cell 5, site 131, In 29 (5 O and 1 H)", "r²SCAN": 175.0, "LAK": 174.0, "HSE06": 181.0}, {"member": "cell 6, site 78, In 13 (5 O and 1 H)", "r²SCAN": 88.0, "LAK": 88.0, "HSE06": 92.0}, {"member": "cell 8, site 146, In 37 (6 O and 1 H)", "note": "Its form leaves a lasting rearrangement of the film.", "LAK": 125.0, "HSE06": 129.0}]}, {"quantity": "the size of ¹⁷O's C_Q at the most changed O within 4 Å at charge −1 (with two electrons trapped on metals), in MHz", "methods_and_checks": ["Plane-wave PAW DFT in VASP 6.6.1, with the potentials In_d, Ga_d_GW, Zn, O and H, at 450 eV, in a periodic amorphous cell of about 72 metal atoms, made self-consistent at the one k-point (¼, ¼, ¼). Each run begins with a rough one in PBEsol, which in a charged cell gives a BRMIX warning, as it starts from neutral atoms. Every run is a single point at a structure that r²SCAN relaxed in our DFT code, in a cell that a learned potential had quenched. A defect's structure is a minimum from a search about one site. It needn't be the lowest there, nor its charge the stable one. The cell has one defect for about 100 O, and a uniform background cancels any charge. Its O are matched to the perfect film's by the least movement, which also names any vacant site, and a distance from the defect is from the nearest of that site and its H. r²SCAN and LAK are meta-GGAs, and HSE06 is a screened hybrid. A quadrupole coupling, as NMR sees it, is C_Q = eQV_zz/h, where V_zz is the largest principal value in size of the electric field gradient at the nucleus, with the atoms at rest and no spin. η is that tensor's asymmetry, from 0 to 1, and near 1 the sign of C_Q means little. Q is 2.85783 for ²H, −25.58 for ¹⁷O, 772 for ¹¹⁵In, 107 for ⁷¹Ga and 122 for ⁶⁷Zn, in mb (Pyykkö, Mol. Phys. 116, 1328, 2018), the last good to 8%. The cores are frozen, so their polarisation is left out. The atoms described are any H, any hydroxyl's O, the nearest metal to any H on metal and, where electrons are trapped, the nearby metal or pair of metals whose spheres gain most s electrons in r²SCAN. Beside an H, those must also match the metals that hold the electrons in our DFT code. If that leaves no O or no metal, the most changed one is added, which is that within 4 Å whose 1s level the defect moves most, up or down. In, Ga and Zn count as bonded to O within 2.65, 2.35 and 2.5 Å, and to H within 2.45, 2.2 and 2.25, and H to O within 1.3. Against PySCF's r²SCAN with all electrons in 11 small molecules, the gradients at In, Ga and Zn were on average 10 to 12% too small with the usual potentials, and 2 to 4% with semicore ones, which free the next s and p shells. With either they were about 4% too small at O, and 3% too large at H. In four cells of amorphous InGaZnO₄, semicore potentials raised In's by 10%, Ga's by 9% and Zn's by 4%. No value here is corrected for that. In five defects' cells with the usual potentials, a cutoff of 600 eV or four k-points moved an element's in r²SCAN by under 1% on average. No larger cell was tried, and no second code has repeated a film. Against seven measured couplings of Zn, Ga and O in crystalline oxides and hydroxides, r²SCAN's median miss was 20%, which misses our bar of 15%, LAK's 20% and HSE06's 18%. r²SCAN's were 20 to 26% too small at three Ga, 43% at the one Zn, and up to 17% too large at three O. With semicore potentials, which we tried afterwards, its median miss was 18%. We found none at In or H, or in a film."], "members": [{"member": "cell 1, site 134, O 101 (In3Ga)", "note": "Its form lies over another that a wider search found at its site. Its form is of a sort that in HSE06 is almost never as stable as charge +1, except in Ga-rich films with no In.", "r²SCAN": 1.75, "LAK": 1.67, "HSE06": 1.82}, {"member": "cell 1, site 134, from a later search, O 143 (In2Ga)", "note": "Its form is shallow in r²SCAN, and may ionise in a larger cell. Its form lies over another that a wider search found at its site. Its form is of a sort that in HSE06 is almost never as stable as charge +1, except in Ga-rich films with no In. Its form relaxes to another structure in HSE06.", "r²SCAN": 5.02, "LAK": 4.84, "HSE06": 5.22}, {"member": "cell 1, site 159, O 152 (In2Ga)", "note": "Its form is shallow in r²SCAN, and may ionise in a larger cell. Its form lies over another that a wider search found at its site. Its form is of a sort that in HSE06 is almost never as stable as charge +1, except in Ga-rich films with no In.", "r²SCAN": 5.38, "LAK": 4.96, "HSE06": 5.65}, {"member": "cell 2, site 101, O 145 (In2Ga2)", "note": "Its form is of a sort that in HSE06 is almost never as stable as charge +1, except in Ga-rich films with no In.", "r²SCAN": 4.43, "LAK": 4.26, "HSE06": 4.57}, {"member": "cell 2, site 110, O 126 (In2Ga2)", "note": "Its form lies over another that a wider search found at its site. Its form is of a sort that in HSE06 is almost never as stable as charge +1, except in Ga-rich films with no In.", "r²SCAN": 4.29, "LAK": 4.08, "HSE06": 4.41}, {"member": "cell 3, site 124, O 111 (In3Ga)", "note": "Its form is shallow in r²SCAN, and may ionise in a larger cell. Its form leaves a lasting rearrangement of the film. Its form is of a sort that in HSE06 is almost never as stable as charge +1, except in Ga-rich films with no In.", "r²SCAN": 4.19, "LAK": 3.94, "HSE06": 4.37}, {"member": "cell 3, site 81, O 87 (In2Ga)", "note": "Its form is of a sort that in HSE06 is almost never as stable as charge +1, except in Ga-rich films with no In.", "r²SCAN": 4.37, "LAK": 3.98, "HSE06": 4.67}, {"member": "cell 4, site 80, O 101 (In3)", "note": "Its form is shallow in r²SCAN, and may ionise in a larger cell. Its form leaves a lasting rearrangement of the film. Its form lies over another that a wider search found at its site. Its form is of a sort that in HSE06 is almost never as stable as charge +1, except in Ga-rich films with no In.", "r²SCAN": 5.06, "LAK": 4.63, "HSE06": 5.31}, {"member": "cell 4, site 80, from a later search, O 81 (In3Ga)", "note": "Its form is shallow in r²SCAN, and may ionise in a larger cell. Its form is of a sort that in HSE06 is almost never as stable as charge +1, except in Ga-rich films with no In.", "r²SCAN": 2.39, "LAK": 2.18, "HSE06": 2.58}, {"note": "Its form is shallow in r²SCAN, and may ionise in a larger cell. Its form leaves a lasting rearrangement of the film. Its form lies over another that a wider search found at its site. Its form is of a sort that in HSE06 is almost never as stable as charge +1, except in Ga-rich films with no In.", "r²SCAN": 4.93, "LAK": 4.59, "HSE06": 5.2}, {"member": "cell 4, site 85, from a later search, O 89 (In2Ga2)", "note": "Its form leaves a lasting rearrangement of the film. Its form lies over another that a wider search found at its site. Its form is of a sort that in HSE06 is almost never as stable as charge +1, except in Ga-rich films with no In.", "r²SCAN": 2.49, "LAK": 2.36, "HSE06": 2.65}, {"member": "cell 5, site 160, O 158 (InGa2)", "note": "Its form is shallow in r²SCAN, and may ionise in a larger cell. Its form lies over another that a wider search found at its site. Its form is of a sort that in HSE06 is almost never as stable as charge +1, except in Ga-rich films with no In.", "r²SCAN": 5.06, "LAK": 4.82, "HSE06": 5.23}, {"member": "cell 5, site 160, from a later search, O 158 (InGa2)", "note": "Its form is shallow in r²SCAN, and may ionise in a larger cell. Its form lies over another that a wider search found at its site. Its form is of a sort that in HSE06 is almost never as stable as charge +1, except in Ga-rich films with no In.", "r²SCAN": 5.39, "LAK": 5.1, "HSE06": 5.57}, {"member": "cell 5, site 170, O 138 (InGa2)", "note": "Its form is shallow in r²SCAN, and may ionise in a larger cell. Its form lies over another that a wider search found at its site. Its form is of a sort that in HSE06 is almost never as stable as charge +1, except in Ga-rich films with no In.", "r²SCAN": 5.33, "LAK": 5.04, "HSE06": 5.56}, {"member": "cell 5, site 170, from a later search, O 126 (InGa2)", "note": "Its form is shallow in r²SCAN, and may ionise in a larger cell. Its form lies over another that a wider search found at its site. Its form is of a sort that in HSE06 is almost never as stable as charge +1, except in Ga-rich films with no In. Its form relaxes to another structure in HSE06.", "r²SCAN": 5.17, "LAK": 4.87, "HSE06": 5.33}, {"member": "cell 6, site 120, O 119 (In2Ga)", "note": "Its form is shallow in r²SCAN, and may ionise in a larger cell. Its form leaves a lasting rearrangement of the film. Its form is of a sort that in HSE06 is almost never as stable as charge +1, except in Ga-rich films with no In.", "r²SCAN": 4.4, "LAK": 4.12, "HSE06": 4.57}, {"note": "Its form is shallow in r²SCAN, and may ionise in a larger cell. Its form is of a sort that in HSE06 is almost never as stable as charge +1, except in Ga-rich films with no In.", "r²SCAN": 4.72, "LAK": 4.29, "HSE06": 4.98}, {"member": "cell 6, site 78, O 133 (In3Ga)", "note": "Its form is shallow in r²SCAN, and may ionise in a larger cell. Its form lies over another that a wider search found at its site. Its form is of a sort that in HSE06 is almost never as stable as charge +1, except in Ga-rich films with no In.", "r²SCAN": 2.32, "LAK": 2.15, "HSE06": 2.58}, {"note": "Its form is shallow in r²SCAN, and may ionise in a larger cell. Its form leaves a lasting rearrangement of the film. Its form lies over another that a wider search found at its site. Its form is of a sort that in HSE06 is almost never as stable as charge +1, except in Ga-rich films with no In.", "r²SCAN": 2.47, "LAK": 2.44}, {"member": "cell 7, site 147, O 144 (In2Ga)", "note": "Its form lies over another that a wider search found at its site. Its form is of a sort that in HSE06 is almost never as stable as charge +1, except in Ga-rich films with no In.", "r²SCAN": 3.19, "LAK": 2.98, "HSE06": 3.3}, {"member": "cell 7, site 164, O 148 (In2Ga)", "note": "Its form is of a sort that in HSE06 is almost never as stable as charge +1, except in Ga-rich films with no In.", "r²SCAN": 4.04, "LAK": 3.81, "HSE06": 4.27}, {"member": "cell 8, site 142, O 93 (In4)", "note": "Its form is shallow in r²SCAN, and may ionise in a larger cell. Its form is of a sort that in HSE06 is almost never as stable as charge +1, except in Ga-rich films with no In.", "r²SCAN": 2.4, "LAK": 2.3, "HSE06": 2.51}, {"member": "cell 8, site 99, O 122 (In4)", "note": "Its form is shallow in r²SCAN, and may ionise in a larger cell. Its form leaves a lasting rearrangement of the film. Its form lies over another that a wider search found at its site. Its form is of a sort that in HSE06 is almost never as stable as charge +1, except in Ga-rich films with no In.", "r²SCAN": 1.8, "LAK": 1.71, "HSE06": 1.78}]}, {"quantity": "the size of ⁷¹Ga's C_Q at a metal with a share of the trapped electrons at charge −1 (with two electrons trapped on metals), in MHz", "methods_and_checks": ["Plane-wave PAW DFT in VASP 6.6.1, with the potentials In_d, Ga_d_GW, Zn, O and H, at 450 eV, in a periodic amorphous cell of about 72 metal atoms, made self-consistent at the one k-point (¼, ¼, ¼). Each run begins with a rough one in PBEsol, which in a charged cell gives a BRMIX warning, as it starts from neutral atoms. Every run is a single point at a structure that r²SCAN relaxed in our DFT code, in a cell that a learned potential had quenched. A defect's structure is a minimum from a search about one site. It needn't be the lowest there, nor its charge the stable one. The cell has one defect for about 100 O, and a uniform background cancels any charge. Its O are matched to the perfect film's by the least movement, which also names any vacant site, and a distance from the defect is from the nearest of that site and its H. r²SCAN and LAK are meta-GGAs, and HSE06 is a screened hybrid. A quadrupole coupling, as NMR sees it, is C_Q = eQV_zz/h, where V_zz is the largest principal value in size of the electric field gradient at the nucleus, with the atoms at rest and no spin. η is that tensor's asymmetry, from 0 to 1, and near 1 the sign of C_Q means little. Q is 2.85783 for ²H, −25.58 for ¹⁷O, 772 for ¹¹⁵In, 107 for ⁷¹Ga and 122 for ⁶⁷Zn, in mb (Pyykkö, Mol. Phys. 116, 1328, 2018), the last good to 8%. The cores are frozen, so their polarisation is left out. The atoms described are any H, any hydroxyl's O, the nearest metal to any H on metal and, where electrons are trapped, the nearby metal or pair of metals whose spheres gain most s electrons in r²SCAN. Beside an H, those must also match the metals that hold the electrons in our DFT code. If that leaves no O or no metal, the most changed one is added, which is that within 4 Å whose 1s level the defect moves most, up or down. In, Ga and Zn count as bonded to O within 2.65, 2.35 and 2.5 Å, and to H within 2.45, 2.2 and 2.25, and H to O within 1.3. Against PySCF's r²SCAN with all electrons in 11 small molecules, the gradients at In, Ga and Zn were on average 10 to 12% too small with the usual potentials, and 2 to 4% with semicore ones, which free the next s and p shells. With either they were about 4% too small at O, and 3% too large at H. In four cells of amorphous InGaZnO₄, semicore potentials raised In's by 10%, Ga's by 9% and Zn's by 4%. No value here is corrected for that. In five defects' cells with the usual potentials, a cutoff of 600 eV or four k-points moved an element's in r²SCAN by under 1% on average. No larger cell was tried, and no second code has repeated a film. Against seven measured couplings of Zn, Ga and O in crystalline oxides and hydroxides, r²SCAN's median miss was 20%, which misses our bar of 15%, LAK's 20% and HSE06's 18%. r²SCAN's were 20 to 26% too small at three Ga, 43% at the one Zn, and up to 17% too large at three O. With semicore potentials, which we tried afterwards, its median miss was 18%. We found none at In or H, or in a film."], "members": [{"member": "cell 1, site 159, Ga 50 (3 O)", "note": "Its form is shallow in r²SCAN, and may ionise in a larger cell. Its form lies over another that a wider search found at its site. Its form is of a sort that in HSE06 is almost never as stable as charge +1, except in Ga-rich films with no In.", "r²SCAN": 8.4, "LAK": 9.9, "HSE06": 9.3}, {"member": "cell 2, site 110, Ga 55 (3 O)", "note": "Its form lies over another that a wider search found at its site. Its form is of a sort that in HSE06 is almost never as stable as charge +1, except in Ga-rich films with no In.", "r²SCAN": 19.3, "LAK": 21.3, "HSE06": 20.2}, {"member": "cell 3, site 81, Ga 54 (3 O)", "note": "Its form is of a sort that in HSE06 is almost never as stable as charge +1, except in Ga-rich films with no In.", "r²SCAN": 15.0, "LAK": 15.7, "HSE06": 15.4}, {"member": "cell 4, site 80, Ga 65 (3 O)", "note": "Its form is shallow in r²SCAN, and may ionise in a larger cell. Its form leaves a lasting rearrangement of the film. Its form lies over another that a wider search found at its site. Its form is of a sort that in HSE06 is almost never as stable as charge +1, except in Ga-rich films with no In.", "r²SCAN": 29.9, "LAK": 31.1, "HSE06": 30.8}, {"member": "cell 4, site 80, from a later search, Ga 65 (3 O)", "note": "Its form is shallow in r²SCAN, and may ionise in a larger cell. Its form is of a sort that in HSE06 is almost never as stable as charge +1, except in Ga-rich films with no In.", "r²SCAN": 17.8, "LAK": 18.8, "HSE06": 18.5}, {"member": "cell 4, site 85, Ga 50 (4 O)", "note": "Its form is shallow in r²SCAN, and may ionise in a larger cell. Its form leaves a lasting rearrangement of the film. Its form lies over another that a wider search found at its site. Its form is of a sort that in HSE06 is almost never as stable as charge +1, except in Ga-rich films with no In.", "r²SCAN": 16.3, "LAK": 17.9, "HSE06": 17.4}, {"member": "cell 4, site 85, Ga 60 (3 O)", "note": "Its form is shallow in r²SCAN, and may ionise in a larger cell. Its form leaves a lasting rearrangement of the film. Its form lies over another that a wider search found at its site. Its form is of a sort that in HSE06 is almost never as stable as charge +1, except in Ga-rich films with no In.", "r²SCAN": 25.6, "LAK": 26.7, "HSE06": 26.9}, {"member": "cell 4, site 85, from a later search, Ga 50 (4 O)", "note": "Its form leaves a lasting rearrangement of the film. Its form lies over another that a wider search found at its site. Its form is of a sort that in HSE06 is almost never as stable as charge +1, except in Ga-rich films with no In.", "r²SCAN": 18.1, "LAK": 19.5, "HSE06": 18.7}, {"member": "cell 5, site 160, Ga 51 (4 O)", "note": "Its form is shallow in r²SCAN, and may ionise in a larger cell. Its form lies over another that a wider search found at its site. Its form is of a sort that in HSE06 is almost never as stable as charge +1, except in Ga-rich films with no In.", "r²SCAN": 21.1, "LAK": 23.0, "HSE06": 22.1}, {"member": "cell 5, site 160, Ga 53 (3 O)", "note": "Its form is shallow in r²SCAN, and may ionise in a larger cell. Its form lies over another that a wider search found at its site. Its form is of a sort that in HSE06 is almost never as stable as charge +1, except in Ga-rich films with no In.", "r²SCAN": 16.0, "LAK": 17.2, "HSE06": 16.8}, {"member": "cell 5, site 160, from a later search, Ga 64 (3 O)", "note": "Its form is shallow in r²SCAN, and may ionise in a larger cell. Its form lies over another that a wider search found at its site. Its form is of a sort that in HSE06 is almost never as stable as charge +1, except in Ga-rich films with no In.", "r²SCAN": 16.1, "LAK": 17.0, "HSE06": 16.6}, {"member": "cell 5, site 170, Ga 68 (4 O)", "note": "Its form is shallow in r²SCAN, and may ionise in a larger cell. Its form lies over another that a wider search found at its site. Its form is of a sort that in HSE06 is almost never as stable as charge +1, except in Ga-rich films with no In.", "r²SCAN": 10.7, "LAK": 11.9, "HSE06": 11.4}, {"member": "cell 5, site 170, from a later search, Ga 70 (3 O)", "note": "Its form is shallow in r²SCAN, and may ionise in a larger cell. Its form lies over another that a wider search found at its site. Its form is of a sort that in HSE06 is almost never as stable as charge +1, except in Ga-rich films with no In. Its form relaxes to another structure in HSE06.", "r²SCAN": 10.7, "LAK": 12.0, "HSE06": 11.2}, {"member": "cell 6, site 78, Ga 50 (3 O)", "note": "Its form is shallow in r²SCAN, and may ionise in a larger cell. Its form lies over another that a wider search found at its site. Its form is of a sort that in HSE06 is almost never as stable as charge +1, except in Ga-rich films with no In.", "r²SCAN": 18.4, "LAK": 16.9, "HSE06": 18.3}, {"member": "cell 7, site 147, Ga 48 (3 O)", "note": "Its form lies over another that a wider search found at its site. Its form is of a sort that in HSE06 is almost never as stable as charge +1, except in Ga-rich films with no In.", "r²SCAN": 22.4, "LAK": 24.3, "HSE06": 23.1}, {"member": "cell 8, site 142, Ga 67 (3 O and 1 H)", "note": "Its form is shallow in r²SCAN, and may ionise in a larger cell. Its form is of a sort that in HSE06 is almost never as stable as charge +1, except in Ga-rich films with no In.", "r²SCAN": 12.4, "LAK": 13.6, "HSE06": 13.3}], "agreement": {"margin": 0.2, "all methods": {"on_each_member's_sign": {"agree": 16, "disagree": 0}, "on_each_pair's_order": {"agree": 111, "disagree": 4, "too_close_to_tell": 5}}, "LAK against r²SCAN": {"on_each_member's_sign": {"agree": 16, "disagree": 0}, "on_each_pair's_order": {"agree": 112, "disagree": 4, "too_close_to_tell": 4}, "mean_difference": 1.16, "mean_absolute_difference_as_percent_of_the_mean_size": 7.8, "mean_absolute_difference_in_changes_between_members_as_percent_of_their_mean_size": 11.5}, "HSE06 against r²SCAN": {"on_each_member's_sign": {"agree": 16, "disagree": 0}, "on_each_pair's_order": {"agree": 114, "disagree": 1, "too_close_to_tell": 5}, "mean_difference": 0.738, "mean_absolute_difference_as_percent_of_the_mean_size": 4.3, "mean_absolute_difference_in_changes_between_members_as_percent_of_their_mean_size": 5.6}}}, {"quantity": "the size of ¹¹⁵In's C_Q at the nearest metal to an H on metal at charge −1 (with two electrons trapped on metals), in MHz", "methods_and_checks": ["Plane-wave PAW DFT in VASP 6.6.1, with the potentials In_d, Ga_d_GW, Zn, O and H, at 450 eV, in a periodic amorphous cell of about 72 metal atoms, made self-consistent at the one k-point (¼, ¼, ¼). Each run begins with a rough one in PBEsol, which in a charged cell gives a BRMIX warning, as it starts from neutral atoms. Every run is a single point at a structure that r²SCAN relaxed in our DFT code, in a cell that a learned potential had quenched. A defect's structure is a minimum from a search about one site. It needn't be the lowest there, nor its charge the stable one. The cell has one defect for about 100 O, and a uniform background cancels any charge. Its O are matched to the perfect film's by the least movement, which also names any vacant site, and a distance from the defect is from the nearest of that site and its H. r²SCAN and LAK are meta-GGAs, and HSE06 is a screened hybrid. A quadrupole coupling, as NMR sees it, is C_Q = eQV_zz/h, where V_zz is the largest principal value in size of the electric field gradient at the nucleus, with the atoms at rest and no spin. η is that tensor's asymmetry, from 0 to 1, and near 1 the sign of C_Q means little. Q is 2.85783 for ²H, −25.58 for ¹⁷O, 772 for ¹¹⁵In, 107 for ⁷¹Ga and 122 for ⁶⁷Zn, in mb (Pyykkö, Mol. Phys. 116, 1328, 2018), the last good to 8%. The cores are frozen, so their polarisation is left out. The atoms described are any H, any hydroxyl's O, the nearest metal to any H on metal and, where electrons are trapped, the nearby metal or pair of metals whose spheres gain most s electrons in r²SCAN. Beside an H, those must also match the metals that hold the electrons in our DFT code. If that leaves no O or no metal, the most changed one is added, which is that within 4 Å whose 1s level the defect moves most, up or down. In, Ga and Zn count as bonded to O within 2.65, 2.35 and 2.5 Å, and to H within 2.45, 2.2 and 2.25, and H to O within 1.3. Against PySCF's r²SCAN with all electrons in 11 small molecules, the gradients at In, Ga and Zn were on average 10 to 12% too small with the usual potentials, and 2 to 4% with semicore ones, which free the next s and p shells. With either they were about 4% too small at O, and 3% too large at H. In four cells of amorphous InGaZnO₄, semicore potentials raised In's by 10%, Ga's by 9% and Zn's by 4%. No value here is corrected for that. In five defects' cells with the usual potentials, a cutoff of 600 eV or four k-points moved an element's in r²SCAN by under 1% on average. No larger cell was tried, and no second code has repeated a film. Against seven measured couplings of Zn, Ga and O in crystalline oxides and hydroxides, r²SCAN's median miss was 20%, which misses our bar of 15%, LAK's 20% and HSE06's 18%. r²SCAN's were 20 to 26% too small at three Ga, 43% at the one Zn, and up to 17% too large at three O. With semicore potentials, which we tried afterwards, its median miss was 18%. We found none at In or H, or in a film."], "members": [{"member": "cell 1, site 159, In 17 (4 O and 1 H)", "note": "Its form is shallow in r²SCAN, and may ionise in a larger cell. Its form lies over another that a wider search found at its site. Its form is of a sort that in HSE06 is almost never as stable as charge +1, except in Ga-rich films with no In.", "r²SCAN": 200.0, "LAK": 199.0, "HSE06": 209.0}, {"member": "cell 2, site 101, In 40 (6 O and 1 H)", "note": "Its form is of a sort that in HSE06 is almost never as stable as charge +1, except in Ga-rich films with no In.", "r²SCAN": 240.0, "LAK": 238.0, "HSE06": 249.0}, {"member": "cell 4, site 80, In 17 (5 O and 1 H)", "note": "Its form is shallow in r²SCAN, and may ionise in a larger cell. Its form leaves a lasting rearrangement of the film. Its form lies over another that a wider search found at its site. Its form is of a sort that in HSE06 is almost never as stable as charge +1, except in Ga-rich films with no In.", "r²SCAN": 227.0, "LAK": 225.0, "HSE06": 236.0}, {"member": "cell 4, site 80, from a later search, In 33 (5 O and 1 H)", "note": "Its form is shallow in r²SCAN, and may ionise in a larger cell. Its form is of a sort that in HSE06 is almost never as stable as charge +1, except in Ga-rich films with no In.", "r²SCAN": 438.0, "LAK": 434.0, "HSE06": 459.0}, {"member": "cell 4, site 85, In 19 (5 O and 1 H)", "note": "Its form is shallow in r²SCAN, and may ionise in a larger cell. Its form leaves a lasting rearrangement of the film. Its form lies over another that a wider search found at its site. Its form is of a sort that in HSE06 is almost never as stable as charge +1, except in Ga-rich films with no In.", "r²SCAN": 279.0, "LAK": 277.0, "HSE06": 287.0}, {"member": "cell 6, site 78, In 9 (5 O and 1 H)", "note": "Its form is shallow in r²SCAN, and may ionise in a larger cell. Its form lies over another that a wider search found at its site. Its form is of a sort that in HSE06 is almost never as stable as charge +1, except in Ga-rich films with no In.", "r²SCAN": 77.0, "LAK": 79.0, "HSE06": 82.0}, {"note": "Its form is shallow in r²SCAN, and may ionise in a larger cell. Its form leaves a lasting rearrangement of the film. Its form lies over another that a wider search found at its site. Its form is of a sort that in HSE06 is almost never as stable as charge +1, except in Ga-rich films with no In.", "r²SCAN": 183.0, "LAK": 181.0, "HSE06": 189.0}, {"member": "cell 7, site 147, In 10 (5 O and 1 H)", "note": "Its form lies over another that a wider search found at its site. Its form is of a sort that in HSE06 is almost never as stable as charge +1, except in Ga-rich films with no In.", "r²SCAN": 242.0, "LAK": 244.0, "HSE06": 248.0}], "agreement": {"margin": 2.0, "all methods": {"on_each_member's_sign": {"agree": 8, "disagree": 0}, "on_each_pair's_order": {"agree": 27, "disagree": 0, "too_close_to_tell": 1}}, "LAK against r²SCAN": {"on_each_member's_sign": {"agree": 8, "disagree": 0}, "on_each_pair's_order": {"agree": 27, "disagree": 0, "too_close_to_tell": 1}, "mean_difference": -1.12, "mean_absolute_difference_as_percent_of_the_mean_size": 0.9, "mean_absolute_difference_in_changes_between_members_as_percent_of_their_mean_size": 2.1}, "HSE06 against r²SCAN": {"on_each_member's_sign": {"agree": 8, "disagree": 0}, "on_each_pair's_order": {"agree": 27, "disagree": 0, "too_close_to_tell": 1}, "mean_difference": 9.12, "mean_absolute_difference_as_percent_of_the_mean_size": 3.9, "mean_absolute_difference_in_changes_between_members_as_percent_of_their_mean_size": 4.4}}}]}